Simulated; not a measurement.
{"formula": "RbCuZrSe3", "space_group": "Cmcm", "property": "the gap and the moments in a hybrid functional", "method": {"name": "a hybrid functional, starting from the crystal as relaxed in r²SCAN+rVV10", "program": "dft", "settings": {"hybrid": "r2SCANh"}, "run_in": "r²SCANh", "as_run": ["The DFT code calculated the crystal as relaxed in r²SCAN+rVV10, with no atom moved, in r²SCANh, which has 10% exact exchange at every range, with the rest of exchange and correlation from r²SCAN."], "in_general": "Bands and any moments are made self-consistent in the hybrid from the ground state's magnetic order, with atoms held and without spin–orbit coupling. The less a crystal screens, the more exact exchange it needs. In our tests against 125 nonmagnetic solids' measured gaps, HSE06 was mostly nearer where PBE0 gave under 5 eV, which averaged 0.5 too wide. PBE0 was nearer above. Beyond 6.5 eV both fell short. The DFT code gives the levels and the moments, and our own scripts find the band edges among them."}, "notes": ["The DFT code calculated the crystal as relaxed in r²SCAN+rVV10, with no atom moved, in r²SCANh, which has 10% exact exchange at every range, with the rest of exchange and correlation from r²SCAN."], "values": {"band_gap_by_r²SCANh_in_eV": 1.02}, "structure": {"cell": {"a": 3.891, "b": 15.067, "c": 10.187}, "sites": [["Rb", "4c", 0, 0.2543, 0.25], ["Cu", "4c", 0, 0.5346, 0.25], ["Zr", "4a", 0, 0, 0], ["Se", "4c", 0, 0.9374, 0.25], ["Se", "8f", 0, 0.3791, 0.5518]], "relaxed_in": "r²SCAN+rVV10", "starting_structure": "a calculated one from the Alexandria database"}, "notes_on_the_results": {"notes": ["Band gap (r²SCANh): 1.02 eV, direct, at Γ. r²SCAN+rVV10's own gap is 0.48 eV, and direct."]}, "run_times": {"this_calculation": ["r²SCANh single point (12 atoms, 81 k-points): 22 s on 16 vCPUs (AMD EPYC).", "r²SCANh single point with band energies (12 atoms, 81 k-points, bands at 5 k-points): 37 s on 16 vCPUs (AMD EPYC).", "Together these used 16 vCPU-minutes."]}}